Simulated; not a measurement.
{"case": "Sn in place of Si at the interface of NiSi(212) on Si(001)", "method": "The results below are calculated by density functional theory, and not measured. Each follows the name of its functional. The learned potential PET-MAD relaxed 270 starting structures. From its lowest, r²SCAN in our DFT code (PAW, 500 eV, Gaussian smearing of 0.1 eV) relaxed 21 to 0.02 eV/Å on a shifted 3×3 k-mesh, and gave the listed sites' values on 6×6. The slab has a dipole correction. Its two ends are held, at the distance that PET-MAD's relaxation or else the clean cell gave, unless r²SCAN's stress across it was over 0.3 GPa and so reset that. HSE06, also in our DFT code, ran on the whole cell at r²SCAN's structures. Its value is its difference from r²SCAN on 4×4, added to r²SCAN's. Taking that on 3×3 instead moves the energies and shifts that are given by up to 0.01 eV. For 5 of HSE06's sites our DFT code warned that a state with a gap or unpaired electrons might lie lower, which wasn't pursued. Band edges are the bulk crystal's in the same functional, placed in the cell by the potential at its atoms. For the lower density, only each region's lowest site, and any undistorted rival of a distorted one, were relaxed again by r²SCAN in a wider cell, with spin where they had it and values on 3×3. The meshes leave a change of under about 0.03 eV between the densities unresolved. A site has spin only where a moment is given. Nothing has spin–orbit coupling.", "check_against_measurements": "This method failed its check against measurements: r²SCAN missed 14 segregation and partition energies at silicides and germanides by 0.46 eV (root mean square), against 0.28 eV for guessing zero, though nearly all of those rest on one study each and about half weren't at equilibrium. Its shifts at the lowest site missed 22 measured changes in the effective barrier, mostly at unknown densities of dopant, by 0.26 eV, against 0.29 eV for guessing no change, and had the right sign for only 11 of the 15 that were 0.1 eV or more. No measurement tested the segregation energy from the semiconductor's interior, which site is lowest, the barriers themselves, or any value in HSE06 or at the lower density.", "numerical_checks": "In 24 cases at contacts, r²SCAN single points in VASP came within 0.08 eV of our DFT code's for one segregation energy each and any shift, and a finer k-mesh moved those by up to 0.04 eV. A longer search found no lower site for that energy but for a form of Se in Si that only a dense sheet can take. A slab thinner by a fifth moved four dopants' energies at one contact by up to 0.07 eV from the semiconductor's interior and 0.13 eV from the metal's.", "limits": "This is one ordered interface at 0 K, with one dopant atom in each cell. It has no steps, dislocations, vacancies, clusters or second phases, which can dominate a real sample, and nothing tests whether so much of the dopant would dissolve.", "interface": "Calculated figures here are r²SCAN's, unless another method is named. NiSi (MnP type, space group Pnma, with a = 5.11, b = 3.35 and c = 5.57 Å before straining) is laid with its (212) face on Si(001), and its [−1 0 1] direction along the semiconductor's [1 −1 0]. The semiconductor has r²SCAN's own lattice, and the contact is strained to fit it, by +2.0% along that direction and +0.2% across it, with a shear strain of 2.2%. That leaves it under a mean tension of 3.0 GPa, which a relaxed film lacks. That stress lowers a dopant's energy inside the contact by about 0.09 eV for each 5 Å³ that it adds, and does the opposite for one that shrinks the crystal. This orientation was picked because it fits a small cell, and needn't be the one in which a real film grows. The Si ends in a plane of 3 Si (a whole one has 4), with 1 bond between those atoms. The next plane has 1 Ni, and the one over it 4 Ni and 4 Si. At the interface, 1 Ni lies off the contact's own sites, and is counted with it. The bonds from the semiconductor to the contact, up to 1.2 times the sum of the covalent radii, are 10 Si–Ni of 2.25 to 2.44 Å and 2 Si–Si of 2.50 to 2.63 Å. The slab has 29 Å of the semiconductor under 17 Å of the contact. The contact's far face is held on the strained crystal's sites, and is bare. Hydrogen closes every bond of the semiconductor's far face. The learned potential PET-MAD searched over where each crystal ends and how the two lie, with single atoms of Ni and Si added or removed, and r²SCAN relaxed 10 of its lowest structures. The lowest of those was taken. Short anneals with that potential then found no lower arrangement of the same atoms. The search may have missed a lower structure, and kept only abrupt ones, so any mixing or further reaction of the two crystals is left out. The structure wasn't compared with a measured one.", "definitions": "The segregation energy is that of the cell with Sn on the lowest site found at the interface, less that with it on the lowest found in one side's interior, both in place of Si. It is negative where the dopant prefers the interface, which reaches from about 3.4 Å under the boundary to 3.8 Å over it. The boundary is the height at which Si, below, meets NiSi. The energies in sites count from that lowest site at the interface. Every cell is neutral and has one dopant, so in an interior too the dopants form a sheet. Its carriers can pass to the other side, 1 to 2 nm away, so that reference isn't a bulk crystal's at a set Fermi level. The shift is the doped cell's barrier for electrons less the clean cell's, from the electrostatic potential at the deep atoms of each side, so that it includes any band bending in the first 1 to 2 nm. The barrier for holes changes by as much the other way. A barrier lies between the Fermi level and a band edge of bulk Si, and is negative where the Fermi level is in that band. Sn was also tried in place of Ni or as an interstitial, with DFT only where the potential put that near the lowest. Sites that replace different atoms are compared at the chemical potentials that the crystals Si and NiSi set.", "warnings": ["In r²SCAN the fit leaves NiSi under a mean tension of 3.0 GPa, which can move a misfitting dopant's energy there by tenths of an eV from a relaxed film's."], "dopant_density_in_1e14_per_cm2": 1.69, "segregation_energy_eV": {"from the interior of Si": {"r2SCAN": -0.52, "HSE06": -0.53}, "from the interior of NiSi": {"r2SCAN": -0.99, "HSE06": -0.87}}, "electron_barrier_shift_eV": {"r2SCAN": -0.05, "HSE06": -0.06}, "lowest_site_at_the_interface": {"relaxed_in": "r2SCAN", "place": "the first atomic layer of Si", "sort": "in place of Si", "height_over_the_boundary_A": 0.0, "neighbours": "2 Ni at 2.46 to 2.58 Å and 2 Si at 2.57 to 2.70 Å", "replaces_atom": 95}, "partition_energy_eV": {"inside NiSi less inside Si": {"r2SCAN": 0.47, "HSE06": 0.34}}, "barriers_eV": {"r2SCAN": {"clean": {"for electrons": 0.57, "for holes": 0.21}, "doped": {"for electrons": 0.52, "for holes": 0.26}}, "HSE06": {"clean": {"for electrons": 0.75, "for holes": 0.4}, "doped": {"for electrons": 0.69, "for holes": 0.46}}}, "at_a_lower_density_in_r2SCAN": {"dopant_density_in_1e14_per_cm2": 0.56, "segregation_energy_eV": {"from the interior of Si": -0.46, "from the interior of NiSi": -0.94}, "electron_barrier_shift_eV": -0.02, "neighbours_at_the_interface": "2 Ni at 2.45 to 2.57 Å and 2 Si at 2.56 to 2.70 Å"}, "sites": [{"relaxed_in": "r2SCAN", "place": "the interior of Si", "sort": "in place of Si", "height_over_the_boundary_A": -13.6, "neighbours": "4 Si at 2.52 to 2.54 Å", "replaces_atom": 44, "counts_as_the_interface": false, "energy_eV": {"r2SCAN": 0.52, "HSE06": 0.53}}, {"relaxed_in": "r2SCAN", "place": "the seventh atomic layer of Si", "sort": "in place of Si", "height_over_the_boundary_A": -8.2, "neighbours": "4 Si at 2.53 to 2.54 Å", "replaces_atom": 48, "counts_as_the_interface": false, "energy_eV": {"r2SCAN": 0.5}}, {"relaxed_in": "r2SCAN", "place": "the third atomic layer of Si", "sort": "in place of Si", "height_over_the_boundary_A": -2.6, "neighbours": "4 Si at 2.54 to 2.58 Å", "replaces_atom": 79, "counts_as_the_interface": true, "energy_eV": {"r2SCAN": 0.19, "HSE06": 0.2}, "electron_barrier_shift_eV": {"r2SCAN": -0.02, "HSE06": -0.02}}, {"relaxed_in": "r2SCAN", "place": "the second atomic layer of Si", "sort": "in place of Si", "height_over_the_boundary_A": -1.5, "neighbours": "2 Ni at 2.51 to 2.56 Å and 2 Si at 2.53 Å", "replaces_atom": 85, "counts_as_the_interface": true, "energy_eV": {"r2SCAN": 0.16}, "electron_barrier_shift_eV": {"r2SCAN": -0.07}}, {"relaxed_in": "r2SCAN", "place": "the second atomic layer of Si", "sort": "in place of Si", "height_over_the_boundary_A": -1.4, "neighbours": "2 Ni at 2.55 to 2.62 Å and 2 Si at 2.56 Å", "replaces_atom": 89, "counts_as_the_interface": true, "energy_eV": {"r2SCAN": 0.07, "HSE06": 0.03}, "electron_barrier_shift_eV": {"r2SCAN": -0.09, "HSE06": -0.1}}, {"relaxed_in": "r2SCAN", "place": "the first atomic layer of Si", "sort": "in place of Si", "height_over_the_boundary_A": 0.0, "neighbours": "2 Ni at 2.46 to 2.58 Å and 2 Si at 2.57 to 2.70 Å", "replaces_atom": 95, "counts_as_the_interface": true, "energy_eV": {"r2SCAN": 0.0, "HSE06": 0.0}, "electron_barrier_shift_eV": {"r2SCAN": -0.05, "HSE06": -0.06}}, {"relaxed_in": "r2SCAN", "place": "the interior of NiSi", "sort": "in place of Si", "height_over_the_boundary_A": 9.0, "neighbours": "6 Ni at 2.46 to 2.55 Å and 2 Si at 2.77 to 2.81 Å", "replaces_atom": 143, "counts_as_the_interface": false, "energy_eV": {"r2SCAN": 1.06}}, {"relaxed_in": "r2SCAN", "place": "the interior of NiSi", "sort": "in place of Si", "height_over_the_boundary_A": 10.1, "neighbours": "6 Ni at 2.46 to 2.55 Å and 2 Si at 2.81 to 2.83 Å", "replaces_atom": 141, "counts_as_the_interface": false, "energy_eV": {"r2SCAN": 0.99, "HSE06": 0.87}}], "change_in_an_electrons_potential_energy": {"about": "In r²SCAN, with the dopant on that lowest site: the median over the other atoms in slices of 4 Å, against the deep atoms of Si.", "height_over_the_boundary_A": [-29, -26, -22, -18, -14, -10, -5, -2, 2, 6, 10, 14, 16], "eV": [0.0, 0.0, 0.0, 0.0, 0.0, 0.0, -0.01, 0.01, 0.05, 0.05, 0.05, 0.05, 0.05]}, "structures": {"about": "Cartesian positions in Å, both relaxed in r²SCAN. The doped one has the lowest site at the interface, and began from PET-MAD's relaxed structure. Atoms count from 1.", "cell": [[-7.6993, 0.0, 0.0], [-3.8496, -7.6993, 0.0], [0.0, 0.0, 59.5363]], "boundary_z": 36.39, "held_atoms": [1, 2, 9, 10, 17, 18, 25, 26, 33, 34, 35, 36, 37, 38, 39, 40, 161, 164, 165, 166, 169, 170, 171, 172, 173, 174, 175, 176], "clean": ["Si -7.377 -7.694 7.873", "Si -7.724 -5.769 9.159", "Si -1.946 -1.920 10.518", "Si -5.757 -7.696 11.877", "Si -7.681 -3.847 13.237", "Si -7.682 -1.923 14.598", "Si -5.757 -5.773 15.958", "Si -5.755 -3.849 17.320", "Si -11.227 -7.695 7.873", "Si -3.875 -5.770 9.158", "Si -5.796 -1.920 10.518", "Si -9.607 -7.695 11.877", "Si -3.832 -3.847 13.237", "Si -3.833 -1.923 14.598", "Si -9.607 -5.773 15.959", "Si -9.605 -3.849 17.320", "Si -3.527 -3.844 7.874", "Si -3.876 -1.919 9.159", "Si -9.645 -5.771 10.518", "Si -9.607 -3.846 11.877", "Si -7.681 -7.697 13.238", "Si -7.682 -5.772 14.598", "Si -1.907 -1.924 15.959", "Si -5.755 -7.698 17.319", "Si -7.377 -3.844 7.873", "Si -7.725 -1.919 9.159", "Si -5.795 -5.770 10.518", "Si -5.757 -3.846 11.877", "Si -11.531 -7.697 13.238", "Si -3.833 -5.772 14.598", "Si -5.757 -1.924 15.959", "Si -9.605 -7.698 17.319", "H -5.904 -7.695 7.668", "H -7.946 -7.692 6.501", "H -9.753 -7.694 7.671", "H -4.094 -7.695 6.500", "H -4.093 -3.845 6.500", "H -2.054 -3.844 7.674", "H -5.904 -3.844 7.670", "H -7.947 -3.843 6.502", "Si -11.530 -7.699 18.680", "Si -3.829 -5.776 20.042", "Si -5.753 -1.924 21.401", "Si -9.601 -7.703 22.767", "Si -3.828 -3.851 24.120", "Si -3.823 -1.931 25.486", "Si -9.600 -5.771 26.834", "Si -9.601 -3.866 28.220", "Si -7.690 -7.689 29.552", "Si -7.680 -7.699 18.680", "Si -7.679 -5.776 20.042", "Si -1.903 -1.926 21.402", "Si -5.751 -7.702 22.764", "Si -7.676 -3.851 24.122", "Si -7.679 -1.932 25.491", "Si -5.747 -5.774 26.849", "Si -5.742 -3.851 28.215", "Si -11.513 -7.702 29.552", "Si -7.680 -3.850 18.682", "Si -7.678 -1.925 20.040", "Si -5.753 -5.776 21.403", "Si -5.752 -3.849 22.760", "Si -11.527 -7.705 24.128", "Si -3.828 -5.774 25.480", "Si -5.748 -1.931 26.844", "Si -9.601 -7.695 28.184", "Si -3.824 -3.864 29.592", "Si -3.830 -3.850 18.681", "Si -3.828 -1.925 20.041", "Si -9.603 -5.778 21.404", "Si -9.601 -3.852 22.761", "Si -7.674 -7.702 24.127", "Si -7.671 -5.774 25.483", "Si -1.904 -1.935 26.858", "Si -5.752 -7.701 28.208", "Si -7.667 -3.858 29.573", "Si -7.673 -5.781 30.939", "Si -1.893 -1.842 32.259", "Si -1.921 -0.033 33.807", "Si -7.725 -3.847 34.862", "Si -7.108 -1.966 36.238", "Si -3.838 -5.808 30.947", "Si -5.738 -1.946 32.276", "Si -5.728 -0.011 33.618", "Si -3.830 -3.608 34.994", "Si -3.823 -1.906 30.912", "Si -9.602 -5.762 32.290", "Si -1.951 -3.760 33.565", "Si -3.908 -0.290 35.123", "Si -8.212 -5.750 36.138", "Si -7.661 -1.921 30.914", "Si -5.762 -5.854 32.329", "Si -5.729 -3.911 33.626", "Si -11.432 -7.674 35.041", "Si -10.569 -6.046 36.576", "Ni -6.897 -5.367 38.033", "Ni -3.077 -3.878 37.142", "Ni -7.942 -7.591 37.491", "Ni -8.204 -1.398 38.311", "Si -5.873 -1.203 38.273", "Si -8.507 -3.631 37.724", "Si -5.280 -4.060 37.338", "Si -2.670 -1.709 37.620", "Ni -2.820 -0.669 39.616", "Ni -10.648 -6.893 38.771", "Ni -4.331 -2.768 39.102", "Ni -8.155 -4.220 39.983", "Si -5.847 -4.345 39.821", "Si -8.397 -6.486 39.433", "Si -5.206 -6.786 38.836", "Si -2.708 -4.663 39.238", "Ni -2.733 -3.526 41.203", "Ni -6.566 -2.107 40.350", "Ni -4.191 -5.724 40.759", "Ni -8.012 -7.115 41.625", "Si -5.729 -7.259 41.431", "Si -4.363 -1.663 41.088", "Si -1.151 -1.999 40.525", "Si -10.225 -7.557 40.921", "Ni -6.477 -4.987 41.985", "Ni -7.895 -0.906 42.393", "Si -8.768 -4.878 42.161", "Si -6.260 -2.751 42.542", "Ni -4.678 -2.037 36.473", "Ni -10.320 -6.427 42.876", "Ni -4.034 -2.349 43.256", "Si -1.755 -2.447 43.057", "Si -4.245 -4.582 42.702", "Ni -6.358 -1.612 44.496", "Ni -2.521 -0.196 43.626", "Ni -7.794 -3.798 44.019", "Ni -3.928 -5.229 44.879", "Si -9.342 -5.340 44.708", "Si -4.144 -7.473 44.362", "Si -4.798 -0.085 43.807", "Si -6.154 -5.657 44.156", "Ni -6.238 -4.529 46.114", "Ni -2.401 -3.083 45.249", "Ni -7.674 -6.712 45.652", "Ni -7.664 -0.444 46.541", "Si -5.388 -0.549 46.372", "Si -7.871 -2.681 45.988", "Si -4.686 -2.970 45.441", "Si -2.190 -0.852 45.811", "Ni -6.103 -7.425 47.774", "Ni -9.992 -5.993 46.878", "Ni -3.708 -1.890 47.295", "Ni -7.546 -3.368 48.157", "Si -5.256 -3.448 47.947", "Si -7.769 -5.586 47.597", "Si -4.566 -5.883 47.070", "Si -2.070 -3.748 47.424", "Ni -2.148 -2.631 49.382", "Ni -6.016 -1.234 48.583", "Ni -3.585 -4.796 48.889", "Ni -7.429 -6.209 49.739", "Si -5.136 -6.325 49.672", "Si -3.794 -0.761 49.282", "Si -0.596 -1.090 48.730", "Si -9.651 -6.663 49.068", "Ni -9.743 -5.500 51.006", "Ni -5.883 -4.088 50.078", "Ni -11.156 -7.694 50.548", "Ni -3.463 -1.415 51.402", "Si -1.179 -1.526 51.226", "Si -3.678 -3.651 50.865", "Si -8.166 -3.949 50.406", "Si -5.636 -1.890 50.810", "Ni -5.782 -0.709 52.641", "Ni -5.796 -6.973 51.775", "Ni -7.215 -2.888 52.171", "Ni -3.351 -4.323 53.036", "Si -8.767 -4.435 52.861", "Si -3.566 -6.560 52.499", "Si -8.080 -6.862 51.951", "Si -5.581 -4.737 52.312"], "doped": ["Si -7.377 -7.694 7.735", "Si -7.724 -5.769 9.021", "Si -1.946 -1.925 10.380", "Si -5.757 -7.702 11.741", "Si -7.681 -3.857 13.102", "Si -7.682 -1.934 14.464", "Si -5.757 -5.788 15.825", "Si -5.755 -3.866 17.187", "Si -11.227 -7.695 7.735", "Si -3.875 -5.770 9.020", "Si -5.795 -1.925 10.381", "Si -9.606 -7.702 11.741", "Si -3.832 -3.857 13.102", "Si -3.833 -1.934 14.464", "Si -9.607 -5.788 15.825", "Si -9.605 -3.866 17.187", "Si -3.527 -3.844 7.736", "Si -3.876 -1.919 9.020", "Si -9.645 -5.776 10.381", "Si -9.607 -3.852 11.740", "Si -7.681 -7.707 13.103", "Si -7.682 -5.783 14.463", "Si -1.907 -1.939 15.826", "Si -5.755 -7.714 17.187", "Si -7.377 -3.844 7.735", "Si -7.725 -1.919 9.021", "Si -5.795 -5.775 10.381", "Si -5.757 -3.852 11.741", "Si -11.531 -7.707 13.102", "Si -3.833 -5.783 14.463", "Si -5.757 -1.939 15.826", "Si -9.605 -7.715 17.187", "H -5.904 -7.695 7.530", "H -7.946 -7.692 6.363", "H -9.753 -7.694 7.533", "H -4.094 -7.695 6.362", "H -4.093 -3.845 6.362", "H -2.054 -3.844 7.535", "H -5.904 -3.844 7.532", "H -7.947 -3.843 6.364", "Si -11.530 -7.719 18.549", "Si -3.829 -5.797 19.913", "Si -5.753 -1.951 21.271", "Si -9.602 -7.731 22.637", "Si -3.827 -3.880 23.994", "Si -3.824 -1.963 25.363", "Si -9.597 -5.812 26.704", "Si -9.598 -3.910 28.090", "Si -7.683 -7.721 29.436", "Si -7.680 -7.720 18.549", "Si -7.679 -5.798 19.912", "Si -1.903 -1.953 21.271", "Si -5.751 -7.731 22.634", "Si -7.676 -3.880 23.997", "Si -7.679 -1.962 25.368", "Si -5.747 -5.814 26.716", "Si -5.749 -3.896 28.084", "Si -11.511 -7.742 29.436", "Si -7.680 -3.871 18.550", "Si -7.678 -1.947 19.909", "Si -5.753 -5.802 21.275", "Si -5.752 -3.875 22.633", "Si -11.528 -7.737 24.000", "Si -3.826 -5.807 25.351", "Si -5.749 -1.966 26.725", "Si -9.597 -7.729 28.067", "Si -3.827 -3.923 29.450", "Si -3.830 -3.871 18.550", "Si -3.828 -1.947 19.910", "Si -9.603 -5.803 21.276", "Si -9.601 -3.878 22.634", "Si -7.674 -7.737 23.997", "Si -7.670 -5.810 25.351", "Si -1.904 -1.970 26.737", "Si -5.748 -7.733 28.086", "Si -7.670 -3.905 29.452", "Si -7.678 -5.815 30.840", "Si -1.902 -1.921 32.116", "Si -1.986 -0.114 33.644", "Si -7.685 -3.859 34.748", "Si -7.127 -2.036 36.200", "Si -3.841 -5.849 30.836", "Si -5.707 -2.006 32.126", "Si -5.724 -0.087 33.477", "Si -3.815 -3.580 34.944", "Si -3.813 -1.967 30.753", "Si -9.615 -5.802 32.195", "Si -1.948 -3.800 33.488", "Si -3.935 -0.302 35.033", "Si -7.931 -5.755 36.055", "Si -7.654 -1.968 30.792", "Si -5.761 -5.885 32.230", "Si -5.686 -3.927 33.526", "Si -11.492 -7.913 34.800", "Sn -10.593 -6.099 36.382", "Ni -6.883 -5.363 38.036", "Ni -3.094 -3.775 37.154", "Ni -8.036 -7.561 37.450", "Ni -8.219 -1.381 38.277", "Si -5.903 -1.200 38.238", "Si -8.535 -3.636 37.693", "Si -5.298 -4.022 37.336", "Si -2.704 -1.632 37.593", "Ni -2.842 -0.619 39.594", "Ni -10.646 -6.901 38.832", "Ni -4.352 -2.731 39.096", "Ni -8.166 -4.187 39.960", "Si -5.854 -4.316 39.824", "Si -8.403 -6.459 39.430", "Si -5.191 -6.758 38.858", "Si -2.728 -4.637 39.226", "Ni -2.737 -3.507 41.196", "Ni -6.582 -2.073 40.333", "Ni -4.193 -5.695 40.768", "Ni -8.012 -7.091 41.626", "Si -5.732 -7.237 41.428", "Si -4.367 -1.636 41.078", "Si -1.172 -1.969 40.500", "Si -10.217 -7.540 40.946", "Ni -6.479 -4.965 41.984", "Ni -7.906 -0.890 42.388", "Si -8.770 -4.856 42.149", "Si -6.269 -2.726 42.529", "Ni -4.711 -2.021 36.411", "Ni -10.325 -6.402 42.881", "Ni -4.042 -2.326 43.247", "Si -1.764 -2.431 43.049", "Si -4.249 -4.557 42.706", "Ni -6.362 -1.595 44.492", "Ni -2.523 -0.179 43.624", "Ni -7.799 -3.776 44.009", "Ni -3.930 -5.214 44.880", "Si -9.342 -5.320 44.709", "Si -4.148 -7.458 44.359", "Si -4.801 -0.065 43.807", "Si -6.158 -5.640 44.153", "Ni -6.239 -4.515 46.111", "Ni -2.406 -3.066 45.245", "Ni -7.675 -6.697 45.650", "Ni -7.666 -0.432 46.538", "Si -5.390 -0.536 46.370", "Si -7.873 -2.668 45.984", "Si -4.690 -2.955 45.435", "Si -2.194 -0.838 45.808", "Ni -6.105 -7.416 47.773", "Ni -9.992 -5.982 46.878", "Ni -3.710 -1.881 47.293", "Ni -7.548 -3.358 48.154", "Si -5.257 -3.439 47.947", "Si -7.769 -5.576 47.597", "Si -4.569 -5.873 47.069", "Si -2.073 -3.737 47.421", "Ni -2.149 -2.626 49.382", "Ni -6.017 -1.226 48.580", "Ni -3.587 -4.790 48.887", "Ni -7.430 -6.204 49.739", "Si -5.136 -6.320 49.673", "Si -3.794 -0.755 49.282", "Si -0.597 -1.083 48.728", "Si -9.652 -6.657 49.066", "Ni -9.743 -5.500 51.006", "Ni -5.885 -4.084 50.077", "Ni -11.157 -7.691 50.547", "Ni -3.463 -1.415 51.402", "Si -1.179 -1.526 51.226", "Si -3.678 -3.651 50.865", "Si -8.167 -3.946 50.404", "Si -5.638 -1.887 50.808", "Ni -5.782 -0.709 52.641", "Ni -5.796 -6.973 51.775", "Ni -7.215 -2.888 52.171", "Ni -3.351 -4.323 53.036", "Si -8.767 -4.435 52.861", "Si -3.566 -6.560 52.499", "Si -8.080 -6.862 51.951", "Si -5.581 -4.737 52.312"]}, "run_times": ["r²SCAN relaxation in our DFT code, 22 runs (176 to 177 atoms): 235 to 504 s each on 16 vCPUs (AMD EPYC).", "search of the dopant's sites with the learned potential PET-MAD (176 atoms): 792 s on 16 vCPUs (AMD EPYC).", "r²SCAN single point in our DFT code, 26 runs (2 to 176 atoms): 3 to 678 s each on 16 vCPUs (AMD EPYC, Intel Xeon).", "HSE06 single point in our DFT code, 6 runs (176 atoms): 542 to 1,401 s each on 60 vCPUs (AMD EPYC, Intel Xeon).", "HSE06 single point in our DFT code, 6 runs (176 atoms): 469 to 552 s each on 32 vCPUs (AMD EPYC).", "run in our DFT code that needed a larger machine, 4 runs (528 atoms): 556 to 1,250 s each on 32 vCPUs (AMD EPYC).", "r²SCAN relaxation in our DFT code, 4 runs (528 atoms): 597 to 1,055 s each on 60 vCPUs (Intel Xeon).", "r²SCAN single point in our DFT code, 4 runs (528 atoms): 433 to 794 s each on 60 vCPUs (Intel Xeon).", "r²SCAN band edges of a bulk crystal in our DFT code, 2 runs (2 atoms): 5 s each on 16 vCPUs (AMD EPYC).", "HSE06 band edges of a bulk crystal in our DFT code (2 atoms): 7 s on 16 vCPUs (AMD EPYC)."]}